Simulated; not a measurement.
{"formula": "Hf2RuB2", "space_group": "P4/mbm", "property": "Bader charges", "method": {"name": "r²SCAN, with Bader's analysis of the density", "program": "our DFT code", "known_error": "In our tests on over 100 crystals, our DFT code's and VASP's mean charges of an element differed by 0.01 e in the median, and by about 0.3 e at most, in perchlorates, where our DFT code's match a calculation with all the electrons."}, "notes": ["A Bader charge is not an oxidation state: in a salt it's usually smaller, and in an alloy it also counts how the atoms share the space.", "Our own script averages the atoms' charges, and gives any maximum of the density on a bond between two like atoms of a non-metal or metalloid to those atoms.", "Electrons between the atoms, as in an electride, count as an atom's unless the density has a maximum there.", "The values leave out spin–orbit coupling."], "caution": "The crystal's structure or ground state is in some doubt; see the notes after the results.", "structure": {"cell": {"a": 6.113, "c": 3.409}, "sites": [["Hf", "4g", 0.1803, 0.6803, 0], ["Ru", "2b", 0, 0, 0.5], ["B", "4h", 0.3928, 0.8928, 0.5]], "relaxed_in": "r²SCAN", "starting_structure": "a calculated one from the Alexandria database"}, "values": {"mean_charges_e": {"Hf": 1.72, "Ru": -0.87, "B": -1.28}, "mean_basin_volumes_Å3": {"Hf": 11.8, "Ru": 17.7, "B": 11.2}}, "ground_state": {"method": "r²SCAN", "program": "our DFT code", "energy_above_hull_meV_per_atom": 83, "magnetic_order": "ferromagnetic", "kind_of_order_is_decided_in_this_method": false}, "notes_on_the_results": {"notes": ["The remaining notes are on the crystal's structure and ground state.", "The magnetic order is undecided, since the lowest states are too close to rank with confidence. DFT often gives a metal weak moments that the real one lacks, so this one's may not be real."]}, "run_times": {"this_property": ["Our DFT code, r²SCAN single point with Bader charges (10 atoms, 640 k-points, spin-polarised): 1.7 min on 4 vCPUs (Intel Xeon)."]}}